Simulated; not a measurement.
{"formula": "LiFeAs2O7", "space_group": "C2", "property": "refractive index and optical absorption", "method": {"name": "r²SCAN+U by independent particles, moved to HSE06's gap, without excitons, local fields, phonons or spin–orbit coupling", "program": "dft", "known_error": "We have no test on magnets, and in our tests on 54 other crystals with direct gaps over 1.2 eV, it missed the refractive index measured below the gap by 3% on average."}, "notes": ["In a magnet one shift for all transitions is crude, and those within an ion's own shell, which colour many such crystals, are missing.", "The onsets share the error of HSE06's gap. In our tests on 44 magnetic insulators of 3d metals, HSE06 missed the measured gap, mostly an edge of absorption, by 0.7 eV on average, and was usually too wide.", "The remaining notes are on the crystal's structure and ground state.", "In our tests on oxides, the gap in r²SCAN with a U missed measured ones by 0.5 eV on average, and was about as often too wide as too narrow.", "r²SCAN+U can choose the wrong magnetic order, or give one to a crystal that really has none."], "values": {"refractive_index_at_long_wavelengths": 1.85, "electronic_permittivity": 3.42, "refractive_index_at_589_nm": 1.89, "refractive_index_at_589_nm_by_polarisation": {"at 15° from a": 1.85, "at 29° from c": 1.91, "along b": 1.91}, "birefringence_at_long_wavelengths": 0.055, "birefringence_at_589_nm": 0.059, "abbe_number": 27, "onset_of_direct_absorption_at_1_per_μm_eV": 4.32, "onset_above_band_gap_eV": 0.02, "onset_of_direct_absorption_at_10_per_μm_eV": 4.44, "direct_absorption_at_589_nm_per_μm": 0, "efficiency_of_an_ideal_solar_cell_0.5_μm_thick_by_direct_absorption_percent": 0.0}, "structure": {"cell": {"a": 6.698, "b": 8.316, "c": 4.759, "beta": 104.14}, "sites": [["Li", "2a", 0, 0, 0], ["Fe", "2a", 0, 0.6231, 0], ["As", "4c", 0.2164, 0.2864, 0.4078], ["O", "2b", 0, 0.2065, 0.5], ["O", "4c", 0.1073, 0.8063, 0.2759], ["O", "4c", 0.169, 0.4666, 0.2564], ["O", "4c", 0.251, 0.6429, 0.8251]], "relaxed_in": "r²SCAN+U (U = 2.5 eV on Fe)", "starting_structure": "a calculated one from the Materials Project"}, "ground_state": {"method": "r²SCAN+U", "program": "dft", "energy_above_hull_meV_per_atom": 0, "magnetic_order": "antiferromagnetic"}, "notes_on_the_results": {"notes": ["Every transition is moved up by 1.14 eV, which makes the least direct gap 4.32 eV, as in HSE06. That is also its band gap, to within 0.02 eV.", "The transition across r²SCAN+U's least direct gap is weak: its Kane energy 2|p|²/m is 0.08 eV, as a mean over polarisations. No transition at that point up to 3.0 eV higher has a mean Kane energy of 1 eV.", "The polarisations' onsets lie close together: their spread, from where one reaches 1 per μm to where all do, is 0.03 eV.", "Up to 11 eV, the mean ε₂, smoothed, has peaks of 3.0 at 5.4 eV and 2.3 at 8.0 eV."]}, "run_times": {"this_property": ["HSE06 single point with band energies (22 atoms, 30 k-points, bands at 6 k-points, spin-polarised): 81 s on 16 vCPUs (AMD EPYC).", "r²SCAN+U single point with independent-particle optics, 2 runs (22 atoms, 144 k-points, spin-polarised): 41 s (1 k-point for the optics, 43 empty bands) and 16 min (69 empty bands) on 16 vCPUs (AMD EPYC).", "Together these used 4.8 vCPU-hours."]}}